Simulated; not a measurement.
{"subject": "A step of wet etching: the Si–O bond of Si(OH)₃–OH, attacked in water by HF, with 6 further water molecules", "context": "The molecule can be a dissolved product of etching. The etchant is met in dilute HF. Clusters and etchants are crossed systematically, so this needn't be a workable etch, and one step's rate isn't a film's etch rate.", "cluster_smiles": "O[Si:1](O)(O)[OH:2]", "etchant_smiles": "[FH:3]", "numbered_atoms": "1 is the centre, 2 leaves it, and 3 or an atom like it attacks. Protons on N, O, S and halogens are free to move, so the names are of the starting forms.", "total_charge": 0, "method": {"search": "A learned potential (OrbMol-v2), with a correction for the solvent that we fitted to DFT, searched at random for the complexes, intermediates and saddles, with protons passing directly or by way of the other molecules. It kept only paths on which the named etchant breaks the named bond, though a water may bind the centre too, and which leave the cluster's other bonds whole. So an attack by another of the molecules, on another bond or on a capping group may be faster. Most of that search ran on a quicker network that we taught to copy the potential, which then refined the lowest. All structures are closed shells, so no path by way of radicals, or of the solid's own electrons and holes, was searched.", "structures_and_vibrations": "B3LYP-D4 in PySCF, in a C-PCM continuum of water with SMD's radii (but at least 2 Å for metals), then converged the lowest candidates, followed each saddle downhill to both its ends by relaxations in short steps, and gave the vibrations, by differences of its forces. Its basis is def2-SVP on H to F, and def2-TZVP on heavier atoms without the main groups' f functions, with diffuse functions on N, chalcogens and halogens. Every structure, vibration and energy here is from DFT or beyond. ", "energies": "Final energies are single points by PySCF, in the def2-TZVPD basis with density fitting, in SMD's continuum of water at 25 °C, with SMD18's radii for Br and I and at least 2 Å for each metal. Elements past Kr have def2's scalar-relativistic core potentials, and there is no other relativity, no spin–orbit coupling and no counterpoise correction. The second continuum is C-PCM, with 1.2 times the van der Waals radii (1.32 Å for H, and at least 2.4 Å for metals) and no surface tensions. The values in a vacuum are on the same structures. There most ions with two or more negative charges don't bind their last electrons, which only the basis holds in. CCSD(T) is a composite estimate of its basis limit in a vacuum, with ωB97M-V's solvation energy added: Hartree–Fock in quadruple zeta, MP2's correlation extrapolated from triple and quadruple zeta (both by PySCF), and Psi4's DLPNO-CCSD(T) less its local MP2 in triple zeta, with its normal cut-offs, but for a tight one on pairs and looser ones on triples. The bases are jun-cc-pV(n+d)Z for H, B to F and Al to Cl, cc-pwCVnZ for the d block, and aug-cc-pwCVnZ less its highest diffuse shell for the heavier p block, with core potentials from Cu on. The d block's outer cores and the heavier p block's d shells are correlated, and other cores are frozen. On 14 small reactions of ours, the local approximation was 0.014 eV (0.6% of their mean size) from canonical CCSD(T) on average, and at most 0.04 eV (3%), and bound every complex a little too weakly.", "charges_and_bond_orders": "Charges, Wiberg's bond orders (both in intrinsic atomic orbitals) and frontier levels are ωB97M-V's in SMD. Atoms are numbered by their lines in that point's own structure, and angles are in degrees.", "free_energies": "A free energy adds to each method's energy the zero-point and thermal terms of a rigid rotor and harmonic oscillator, with Grimme's free-rotor entropy for soft modes, at 1 mol/L. Each state is the lowest arrangement that was found for it, with no symmetry number or entropy of conformers, so values are for one bond. Changes of conformer and of hydrogen bonds, the moves of protons away from an intermediate's centre or within the reactants' and products' complexes, and a metal's uptake of water are all taken to be fast.", "barriers_and_rates": "The barrier is the largest rise in free energy along the path, from the separate reactants, their complex, or any intermediate that is reached before that rise's top. B3LYP-D4, with estimated thermal terms, judges which minima off the path are so reached. But where such a minimum seemed deep enough to raise the barrier, and its way in lay within about 30 kJ/mol of that top, ωB97M-V at 25 °C settles it for all methods. Every method's barrier is along the path that is lowest by ωB97M-V, which needn't be its own lowest. Rates are Eyring's, with no tunnelling or recrossing. The continuum is that of pure water at 25 °C at every temperature, which is a rough stand-in for a hot or concentrated bath, and its own entropy is counted in the energy. Bringing molecules together costs a gas's entropy here, so a barrier from the separate reactants probably grows too fast with temperature, by roughly 15 kJ/mol in 100 K, and these rates give no reliable activation energy."}, "known_errors": "These calculations missed their check against measurements, in every method. On 31 measured rates of molecules in water, ωB97M-V's barriers are 13 kJ/mol (17%) off on average, which is over a hundredfold in rate. It orders 49 of 53 clearly different pairs of molecules' rates rightly, but its differences are about as far off as the measured ones are large. Against 19 etch rates of Si, Ge and their compounds, each taken as one site's barrier, it's 27 kJ/mol (30%) off, and orders only 16 of 21 clear pairs rightly, so it doesn't predict selectivities. Its 22 activation energies are 30 kJ/mol (51%) too low on average. No molecule tested an oxidation, fluoride's attack on Si, or any bond of Si or Ge but Si–O, and nothing tested HfO₂, ZrO₂, a low-k film or any III–V compound but AlN. For Si–O bonds, ωB97M-V's barriers are 13 kJ/mol (19%) too high on average for four methylsiloxanes with H₃O⁺ and OH⁻, but 30 (30%) too low against six etch rates of silica. In our own tests, three new searches in place of the one, with an earlier and less thorough way of following them up, moved 102 barriers by 4 kJ/mol (6%) on average, 13 of them by over 10, and by at most 26. Converging and vibrating the structures again in a triple-zeta basis on every atom moved 21 smaller cases' barriers by 1.2 kJ/mol (1.4%) on average, and by at most 4. The forces leave out the grid's response. Adding it, on a finer grid, moved 34 structures' free energies by 0.3 kJ/mol on average (0.4% of a typical barrier), and by at most 3.", "separate_reactants": {"about": "The zero of every level is the cluster alone at 1 mol/L, and the etchant together with its waters at 1 mol/L, each in the continuum.", "cluster": {"centre": "Si2", "centre's_charge": 1.97, "centre's_neighbours": [{"atoms": "Si2–O5", "group": "OH, which leaves", "length_ang": 1.635, "bond_order": 0.75, "charge": -0.92, "hydrogen_bonds_accepted": 0}, {"atoms": "Si2–O1", "group": "OH", "length_ang": 1.635, "bond_order": 0.75, "charge": -0.92, "hydrogen_bonds_accepted": 0, "angle_from_the_leaving_atom": 114}, {"atoms": "Si2–O3", "group": "OH", "length_ang": 1.635, "bond_order": 0.75, "charge": -0.92, "hydrogen_bonds_accepted": 0, "angle_from_the_leaving_atom": 101}, {"atoms": "Si2–O4", "group": "OH", "length_ang": 1.635, "bond_order": 0.75, "charge": -0.92, "hydrogen_bonds_accepted": 0, "angle_from_the_leaving_atom": 114}], "highest_filled_eV": -11.397, "lowest_empty_eV": 0.559}, "etchant_with_its_waters": {"molecules": "HF + 6 H₂O", "highest_filled_eV": -11.589}}, "mechanism": "associative: the centre takes a new group, and the bond breaks afterwards", "lowest_path_found": [{"point": "the reactants' complex", "molecules": "SiH₄O₄ + HF + 6 H₂O", "free_energy_at_25_C_kJ_per_mol": {"ωB97M-V": 15.3, "PBE0-D3(BJ)": 10.6, "r²SCAN-D4": 8.8, "LC-ωPBE-D3(BJ)": 20.0, "ωB97M-V in C-PCM": 15.1}, "energy_without_thermal_terms_by_ωB97M-V_kJ_per_mol": -56.2, "centre": "Si2", "centre's_charge": 1.94, "centre's_neighbours": [{"atoms": "Si2–O5", "group": "OH, which leaves", "length_ang": 1.647, "bond_order": 0.72, "charge": -0.91, "hydrogen_bonds_accepted": 1}, {"atoms": "Si2–O1", "group": "OH", "length_ang": 1.639, "bond_order": 0.74, "charge": -0.92, "hydrogen_bonds_accepted": 0, "angle_from_the_leaving_atom": 112}, {"atoms": "Si2–O3", "group": "OH", "length_ang": 1.633, "bond_order": 0.76, "charge": -0.94, "hydrogen_bonds_accepted": 0, "angle_from_the_leaving_atom": 110}, {"atoms": "Si2–O4", "group": "OH", "length_ang": 1.626, "bond_order": 0.77, "charge": -0.95, "hydrogen_bonds_accepted": 0, "angle_from_the_leaving_atom": 109}]}, {"point": "saddle 1", "what": "Between the two ends of its descents, Si2–F6 forms.", "unstable_mode_per_cm": "175i", "that_mode_mostly_changes": ["Si2–F6"], "free_energy_at_25_C_kJ_per_mol": {"ωB97M-V": 57.7, "PBE0-D3(BJ)": 57.6, "r²SCAN-D4": 49.5, "LC-ωPBE-D3(BJ)": 62.5, "ωB97M-V in C-PCM": 62.9}, "energy_without_thermal_terms_by_ωB97M-V_kJ_per_mol": -19.9, "centre": "Si2", "centre's_charge": 1.92, "centre's_neighbours": [{"atoms": "Si2–O5", "group": "OH, which leaves", "length_ang": 1.654, "bond_order": 0.71, "charge": -0.88, "hydrogen_bonds_accepted": 1}, {"atoms": "Si2–O1", "group": "OH", "length_ang": 1.645, "bond_order": 0.74, "charge": -0.92, "hydrogen_bonds_accepted": 0, "angle_from_the_leaving_atom": 116}, {"atoms": "Si2–O3", "group": "OH", "length_ang": 1.657, "bond_order": 0.71, "charge": -0.89, "hydrogen_bonds_accepted": 1, "angle_from_the_leaving_atom": 120}, {"atoms": "Si2–O4", "group": "OH", "length_ang": 1.669, "bond_order": 0.67, "charge": -0.89, "hydrogen_bonds_accepted": 1, "angle_from_the_leaving_atom": 97}, {"atoms": "Si2–F6", "group": "F", "length_ang": 2.305, "bond_order": 0.18, "charge": -0.72, "hydrogen_bonds_accepted": 1, "angle_from_the_leaving_atom": 79}]}, {"point": "intermediate 1", "what": "an adduct", "molecules": "SiH₄O₄F⁻ + H₃O⁺ + 5 H₂O", "free_energy_at_25_C_kJ_per_mol": {"ωB97M-V": 37.9, "PBE0-D3(BJ)": 38.6, "r²SCAN-D4": 29.6, "LC-ωPBE-D3(BJ)": 42.7, "ωB97M-V in C-PCM": 44.1}, "energy_without_thermal_terms_by_ωB97M-V_kJ_per_mol": -42.7, "centre": "Si2", "centre's_charge": 1.91, "centre's_neighbours": [{"atoms": "Si2–O5", "group": "OH, which leaves", "length_ang": 1.683, "bond_order": 0.68, "charge": -0.88, "hydrogen_bonds_accepted": 1}, {"atoms": "Si2–O1", "group": "OH", "length_ang": 1.672, "bond_order": 0.71, "charge": -0.92, "hydrogen_bonds_accepted": 0, "angle_from_the_leaving_atom": 120}, {"atoms": "Si2–O3", "group": "OH", "length_ang": 1.703, "bond_order": 0.64, "charge": -0.86, "hydrogen_bonds_accepted": 1, "angle_from_the_leaving_atom": 123}, {"atoms": "Si2–O4", "group": "OH", "length_ang": 1.728, "bond_order": 0.58, "charge": -0.9, "hydrogen_bonds_accepted": 1, "angle_from_the_leaving_atom": 89}, {"atoms": "Si2–F6", "group": "F", "length_ang": 1.796, "bond_order": 0.43, "charge": -0.64, "hydrogen_bonds_accepted": 1, "angle_from_the_leaving_atom": 88}]}, {"point": "saddle 2", "what": "Between the two ends of its descents, H26 moves from O11 to O5.", "unstable_mode_per_cm": "460i", "that_mode_mostly_changes": ["O5–H26", "O11–H26"], "free_energy_at_25_C_kJ_per_mol": {"ωB97M-V": 29.2, "PBE0-D3(BJ)": 32.7, "r²SCAN-D4": 23.9, "LC-ωPBE-D3(BJ)": 32.5, "ωB97M-V in C-PCM": 37.4}, "energy_without_thermal_terms_by_ωB97M-V_kJ_per_mol": -36.1, "note": "By ωB97M-V, with the thermal terms, it lies under a neighbouring minimum, and so is no barrier from that side.", "centre": "Si2", "centre's_charge": 1.91, "centre's_neighbours": [{"atoms": "Si2–O5", "group": "OH, which leaves", "length_ang": 1.793, "bond_order": 0.48, "charge": -0.79, "hydrogen_bonds_accepted": 2}, {"atoms": "Si2–O1", "group": "OH", "length_ang": 1.685, "bond_order": 0.67, "charge": -0.89, "hydrogen_bonds_accepted": 1, "angle_from_the_leaving_atom": 88}, {"atoms": "Si2–O3", "group": "OH", "length_ang": 1.672, "bond_order": 0.71, "charge": -0.92, "hydrogen_bonds_accepted": 0, "angle_from_the_leaving_atom": 89}, {"atoms": "Si2–O4", "group": "OH", "length_ang": 1.683, "bond_order": 0.67, "charge": -0.89, "hydrogen_bonds_accepted": 1, "angle_from_the_leaving_atom": 91}, {"atoms": "Si2–F6", "group": "F", "length_ang": 1.733, "bond_order": 0.49, "charge": -0.66, "hydrogen_bonds_accepted": 0, "angle_from_the_leaving_atom": 178}], "other_changing_bonds": [{"atoms": "O5–H26", "length_ang": 1.254, "bond_order": 0.38}, {"atoms": "O11–H26", "length_ang": 1.167, "bond_order": 0.46}]}, {"point": "intermediate 2", "what": "an adduct", "molecules": "SiH₅O₄F + 6 H₂O", "free_energy_at_25_C_kJ_per_mol": {"ωB97M-V": 19.5, "PBE0-D3(BJ)": 24.5, "r²SCAN-D4": 18.0, "LC-ωPBE-D3(BJ)": 26.8, "ωB97M-V in C-PCM": 21.4}, "energy_without_thermal_terms_by_ωB97M-V_kJ_per_mol": -58.3, "centre": "Si2", "centre's_charge": 1.93, "centre's_neighbours": [{"atoms": "Si2–O5", "group": "OH₂, which leaves", "length_ang": 1.839, "bond_order": 0.44, "charge": -0.73, "hydrogen_bonds_accepted": 0}, {"atoms": "Si2–O1", "group": "OH", "length_ang": 1.674, "bond_order": 0.69, "charge": -0.88, "hydrogen_bonds_accepted": 1, "angle_from_the_leaving_atom": 87}, {"atoms": "Si2–O3", "group": "OH", "length_ang": 1.672, "bond_order": 0.69, "charge": -0.88, "hydrogen_bonds_accepted": 1, "angle_from_the_leaving_atom": 89}, {"atoms": "Si2–O4", "group": "OH", "length_ang": 1.674, "bond_order": 0.69, "charge": -0.89, "hydrogen_bonds_accepted": 1, "angle_from_the_leaving_atom": 87}, {"atoms": "Si2–F6", "group": "F", "length_ang": 1.714, "bond_order": 0.51, "charge": -0.65, "hydrogen_bonds_accepted": 0, "angle_from_the_leaving_atom": 178}]}, {"point": "saddle 3", "what": "Between the two ends of its descents, Si2–O5 breaks.", "unstable_mode_per_cm": "125i", "that_mode_mostly_changes": ["Si2–O5"], "free_energy_at_25_C_kJ_per_mol": {"ωB97M-V": 22.7, "PBE0-D3(BJ)": 32.5, "r²SCAN-D4": 24.6, "LC-ωPBE-D3(BJ)": 33.5, "ωB97M-V in C-PCM": 27.9}, "energy_without_thermal_terms_by_ωB97M-V_kJ_per_mol": -52.2, "centre": "Si2", "centre's_charge": 1.94, "centre's_neighbours": [{"atoms": "Si2–O5", "group": "OH₂, which leaves", "length_ang": 2.194, "bond_order": 0.26, "charge": -0.75, "hydrogen_bonds_accepted": 0}, {"atoms": "Si2–O1", "group": "OH", "length_ang": 1.658, "bond_order": 0.71, "charge": -0.89, "hydrogen_bonds_accepted": 1, "angle_from_the_leaving_atom": 83}, {"atoms": "Si2–O3", "group": "OH", "length_ang": 1.646, "bond_order": 0.74, "charge": -0.91, "hydrogen_bonds_accepted": 0, "angle_from_the_leaving_atom": 84}, {"atoms": "Si2–O4", "group": "OH", "length_ang": 1.641, "bond_order": 0.74, "charge": -0.9, "hydrogen_bonds_accepted": 1, "angle_from_the_leaving_atom": 88}, {"atoms": "Si2–F6", "group": "F", "length_ang": 1.65, "bond_order": 0.55, "charge": -0.63, "hydrogen_bonds_accepted": 0, "angle_from_the_leaving_atom": 177}]}, {"point": "the products' complex", "molecules": "SiH₃O₃F + 7 H₂O", "free_energy_at_25_C_kJ_per_mol": {"ωB97M-V": -3.4, "PBE0-D3(BJ)": -5.3, "r²SCAN-D4": -7.6, "LC-ωPBE-D3(BJ)": 3.7, "ωB97M-V in C-PCM": -5.1}, "energy_without_thermal_terms_by_ωB97M-V_kJ_per_mol": -71.1, "centre": "Si2", "centre's_charge": 1.99, "centre's_neighbours": [{"atoms": "Si2–O5", "group": "OH₂, which leaves", "length_ang": 3.645, "bond_order": 0, "charge": -0.78, "hydrogen_bonds_accepted": 1}, {"atoms": "Si2–O1", "group": "OH", "length_ang": 1.625, "bond_order": 0.76, "charge": -0.92, "hydrogen_bonds_accepted": 1}, {"atoms": "Si2–O3", "group": "OH", "length_ang": 1.617, "bond_order": 0.79, "charge": -0.94, "hydrogen_bonds_accepted": 0}, {"atoms": "Si2–O4", "group": "OH", "length_ang": 1.626, "bond_order": 0.76, "charge": -0.92, "hydrogen_bonds_accepted": 1}, {"atoms": "Si2–F6", "group": "F", "length_ang": 1.61, "bond_order": 0.62, "charge": -0.59, "hydrogen_bonds_accepted": 0}], "imaginary_modes_counted_as_real_per_cm": ["18i"]}], "barrier": {"at_25_C_kJ_per_mol": {"ωB97M-V": 57.7, "PBE0-D3(BJ)": 57.6, "r²SCAN-D4": 49.5, "LC-ωPBE-D3(BJ)": 62.5, "ωB97M-V in C-PCM": 62.9}, "range_over_the_methods_kJ_per_mol": 13.4, "that_range_as_percent_of_ωB97M-V's_barrier": 23, "by_ωB97M-V_it_runs": "from the separate reactants to saddle 1", "its_parts_by_ωB97M-V_kJ_per_mol": {"energy_in_a_vacuum": -53.1, "the_continuum": 33.2, "zero_point_energy": 19.4, "thermal_enthalpy": -5.2, "minus_T_times_entropy": 63.5}, "the_same_rise_by_the_structures'_B3LYP-D4_kJ_per_mol": 55.2}, "rates": [{"celsius": 25, "barrier_by_ωB97M-V_kJ_per_mol": 57.7, "log10_of_the_rate_per_second_with_1_mol_per_L_of_etchant": {"ωB97M-V": 2.7, "PBE0-D3(BJ)": 2.7, "r²SCAN-D4": 4.1, "LC-ωPBE-D3(BJ)": 1.8, "ωB97M-V in C-PCM": 1.8}, "log10_of_the_dilute_rate_constant_from_the_separate_reactants_by_ωB97M-V_L_per_mol_s": 2.7}, {"celsius": 80, "barrier_by_ωB97M-V_kJ_per_mol": 69.5, "log10_of_the_rate_per_second_with_1_mol_per_L_of_etchant": {"ωB97M-V": 2.6, "PBE0-D3(BJ)": 2.6, "r²SCAN-D4": 3.8, "LC-ωPBE-D3(BJ)": 1.9, "ωB97M-V in C-PCM": 1.8}}], "net_reaction": {"about": "That bond's reaction with the neutral reagent, between separate molecules in the continuum with no explicit water, each at 1 mol/L but for water, which is pure. Against eight measured equilibria, ωB97M-V's net reactions are 28 kJ/mol (109%) too favourable for the four in which HF replaces a borate's OH, and 6 (47%) off on average for the rest. Against the NBS tables (Wagman et al., J. Phys. Chem. Ref. Data 11, Suppl. 2, 1982), ωB97M-V in SMD hydrates a lone HF 14 kJ/mol (43%) too weakly, and a water 4 kJ/mol (16%) too strongly, which by itself makes the side with HF too high.", "smiles": "F + O[Si](O)(O)O >> O + O[Si](O)(O)F", "free_energy_at_25_C_kJ_per_mol": {"ωB97M-V": -34.2, "PBE0-D3(BJ)": -32.8, "r²SCAN-D4": -36.2, "LC-ωPBE-D3(BJ)": -33.0, "CCSD(T)": -35.1, "ωB97M-V in C-PCM": -31.8}, "energy_without_thermal_terms_by_ωB97M-V_kJ_per_mol": -40.0}, "other_saddles_or_held_points": {"about": "These are the structures' own B3LYP-D4 energies, with no thermal terms, above the reactants' complex. None is on the paths above.", "list": [{"between": ["intermediate 1", "an adduct"], "is_a_saddle": true, "energy_kJ_per_mol": 34.3, "changing_bonds_ang": ["O–H 1.22", "O–H 1.20"]}, {"between": ["the reactants' complex", "intermediate 2"], "is_a_saddle": true, "energy_kJ_per_mol": 62.9, "changing_bonds_ang": ["Si–F 2.28", "O–H 1.53", "O–H 1.03"]}, {"between": ["the reactants' complex", "an adduct"], "is_a_saddle": true, "energy_kJ_per_mol": 63.3, "changing_bonds_ang": ["O–H 1.52", "Si–F 2.29", "O–H 1.03"]}]}, "starts_in_the_search": 9513, "series": ["Si–OH, with OH or OSiH₃ on the centre, in which what changes is the number of OSiH₃ groups on the centre", "Si–OH, with OH or F on the centre, in which what changes is the number of F groups on the centre", "Si(OH)₃ bound to a precursor's leftover group, in which what changes is the group that leaves", "Si–OH, with OH or CH₃ on the centre, in which what changes is the number of CH₃ groups on the centre", "Si(OH)₃–OH with each etchant"], "structures_ang": {"the separate cluster": ["O -0.570 -1.533 0.011", "Si 0.000 -0.001 0.001", "O -1.111 1.107 -0.460", "O 1.263 -0.134 -1.029", "O 0.416 0.558 1.480", "H -1.345 -1.737 0.555", "H -1.536 1.007 -1.324", "H 1.793 0.654 -1.218", "H 1.091 0.079 1.984"], "the reactants' complex": ["O -4.106 0.530 -0.539", "Si -2.576 0.235 -0.029", "O -2.490 -1.333 0.420", "O -2.374 1.300 1.183", "O -1.471 0.535 -1.213", "F 3.553 -0.141 0.358", "O 0.550 2.354 -0.911", "O 0.306 -1.414 -1.799", "O 0.158 1.871 1.820", "O 2.301 0.409 -1.584", "O 0.008 -2.339 0.732", "O 1.532 -0.551 2.087", "H -4.476 -0.044 -1.226", "H -1.599 -1.735 0.584", "H -1.441 1.506 1.473", "H -0.894 -0.211 -1.522", "H 2.343 -0.424 1.540", "H -0.266 1.827 -1.095", "H 0.454 3.185 -1.400", "H 0.202 -2.067 -2.508", "H 0.261 -1.912 -0.944", "H 0.649 1.030 1.962", "H 0.429 2.170 0.925", "H 2.998 0.108 -0.517", "H 1.744 1.206 -1.380", "H 0.581 -1.758 1.297", "H 0.141 -3.247 1.045", "H 1.639 -0.315 -1.737", "H 1.846 -0.776 2.976"], "saddle 1": ["O -0.141 0.192 -3.663", "Si -0.155 0.163 -2.019", "O 0.545 -1.178 -1.344", "O -1.763 -0.105 -1.659", "O -0.017 1.626 -1.260", "F 2.081 0.618 -2.337", "O 3.180 0.774 -0.017", "O -0.527 1.813 1.433", "O -2.681 0.139 0.932", "O 1.500 0.304 1.873", "O -1.976 -2.172 2.220", "O 0.585 -1.987 1.287", "H 0.751 0.333 -4.018", "H 1.500 -1.201 -1.521", "H -2.156 -0.918 -2.008", "H 0.870 2.001 -1.390", "H 3.587 1.651 0.059", "H 2.780 0.736 -0.940", "H -3.592 0.470 0.934", "H -1.341 1.258 1.461", "H 0.687 0.927 1.753", "H -2.423 0.059 -0.019", "H -0.371 1.900 0.463", "H 1.141 -0.657 1.693", "H 2.165 0.518 1.116", "H -2.323 -1.344 1.807", "H -2.038 -2.024 3.176", "H -0.328 -2.090 1.659", "H 0.460 -1.806 0.327"], "intermediate 1": ["O -0.376 0.024 -3.593", "Si 0.023 0.148 -1.974", "O 0.523 -1.285 -1.203", "O -1.605 -0.058 -1.433", "O 0.066 1.652 -1.220", "F 1.744 0.399 -2.421", "O 3.283 0.809 -0.156", "O -0.475 2.069 1.443", "O -2.676 0.402 0.973", "O 1.601 0.396 2.004", "O -1.887 -1.760 2.339", "O 0.475 -1.747 1.337", "H 0.384 0.079 -4.190", "H 1.442 -1.522 -1.401", "H -2.009 -0.884 -1.733", "H 0.898 2.127 -1.358", "H 2.818 0.634 -1.002", "H 4.029 0.191 -0.147", "H -3.595 0.688 0.864", "H -0.288 2.007 0.477", "H 0.863 1.052 1.886", "H -2.314 0.259 0.053", "H -1.311 1.562 1.518", "H 0.949 -0.869 1.678", "H 2.218 0.564 1.248", "H -2.399 -2.544 2.086", "H -2.310 -0.995 1.861", "H -0.471 -1.784 1.734", "H 0.399 -1.613 0.331"], "saddle 2": ["O -0.414 -1.385 -1.937", "Si 0.749 -1.453 -0.721", "O 0.780 -2.682 0.413", "O 1.849 -0.185 -0.610", "O -0.402 -0.570 0.333", "F 1.818 -2.334 -1.763", "O 2.081 1.406 1.612", "O -1.278 1.081 -2.819", "O -2.927 -1.809 0.387", "O 0.276 -0.296 2.980", "O -1.304 1.603 -0.232", "O 0.421 3.343 0.711", "H -0.138 -1.849 -2.742", "H 1.369 -3.413 0.177", "H 2.673 -0.336 -1.096", "H -0.156 -0.540 1.289", "H 1.524 0.900 2.239", "H 2.065 0.845 0.799", "H -2.037 -1.396 0.356", "H -2.153 1.006 -3.229", "H -1.014 0.156 -2.590", "H 0.895 3.870 0.050", "H -0.439 0.054 3.534", "H -3.087 -2.102 -0.522", "H 0.599 -1.082 3.449", "H -0.849 0.566 0.047", "H -1.341 1.584 -1.234", "H 1.093 2.698 1.066", "H -0.653 2.319 0.054"], "intermediate 2": ["O 0.289 -2.640 0.250", "Si 1.209 -1.289 -0.111", "O 1.356 -0.063 1.017", "O 1.828 -1.053 -1.648", "O -0.339 -0.509 -0.722", "F 2.648 -2.054 0.420", "O -2.058 -2.882 1.700", "O -0.710 1.417 2.104", "O -2.472 -0.370 0.848", "O 2.245 1.489 -2.724", "O -0.309 1.818 -1.786", "O -0.479 3.501 0.365", "H 0.819 -3.375 0.594", "H 2.133 -0.141 1.590", "H 2.714 -1.432 -1.757", "H -1.150 -0.497 -0.128", "H -1.822 -2.958 2.637", "H -1.197 -2.844 1.219", "H -3.316 -0.246 0.388", "H -1.468 0.891 1.774", "H 0.066 0.910 1.772", "H -2.492 -1.282 1.242", "H -1.287 4.036 0.376", "H 2.317 1.421 -3.688", "H 2.143 0.562 -2.408", "H 0.596 1.884 -2.173", "H -0.296 0.427 -1.151", "H -0.351 2.483 -1.054", "H -0.620 2.799 1.054"], "saddle 3": ["O -1.751 2.036 0.662", "Si -1.593 0.396 0.474", "O -1.715 -0.589 1.787", "O -0.900 -0.169 -0.902", "O 0.430 0.773 1.236", "F -3.144 0.156 -0.034", "O 1.929 -1.463 0.997", "O 0.234 -3.564 0.879", "O 1.662 2.447 -0.536", "O -1.193 -2.882 -1.356", "O -0.661 3.522 -1.498", "O 1.740 -0.184 -1.482", "H -1.111 2.466 1.248", "H -0.953 -0.637 2.381", "H 0.080 -0.135 -1.068", "H 0.925 1.431 0.685", "H 2.684 -1.675 1.565", "H -1.180 -1.901 -1.257", "H 1.340 -2.267 0.997", "H -0.332 -3.366 0.090", "H -0.374 -3.547 1.634", "H 2.312 3.128 -0.307", "H 0.895 2.918 -0.949", "H -2.130 -3.126 -1.337", "H 1.005 -0.037 1.243", "H -1.214 3.034 -0.851", "H -0.916 3.168 -2.364", "H 1.919 0.752 -1.254", "H 2.009 -0.686 -0.683"], "the products' complex": ["O -1.063 1.665 0.041", "Si -1.940 0.556 0.840", "O -1.882 0.866 2.426", "O -1.565 -0.976 0.445", "O 0.590 1.024 3.421", "F -3.486 0.705 0.414", "O 1.529 1.925 0.990", "O 2.323 -0.513 -0.120", "O -1.345 -2.104 -2.066", "O 0.948 -0.747 -2.535", "O 0.655 -1.924 1.456", "O -0.464 1.581 -2.502", "H -0.893 1.599 -0.951", "H -0.982 0.924 2.859", "H -0.730 -1.380 0.844", "H 0.935 0.125 3.544", "H 1.949 2.787 0.849", "H 0.624 1.994 0.607", "H -1.306 -3.064 -1.936", "H 2.130 0.395 0.204", "H 1.882 -0.576 -0.998", "H -1.516 -1.731 -1.170", "H 1.063 1.369 2.626", "H 1.410 -1.037 -3.336", "H 0.173 -1.358 -2.425", "H 0.781 -2.872 1.294", "H 1.334 -1.463 0.888", "H 0.074 0.757 -2.619", "H -1.227 1.473 -3.090"]}, "run_times": ["search by a learned potential (OrbMol-v2) plus a model of solvation (29 atoms): 1,196 s on 32 vCPUs (AMD EPYC).", "convergence of saddles, with the descents to their ends, by B3LYP-D4 in C-PCM water, in PySCF, 6 runs (29 atoms): 674 to 771 s each on 8 vCPUs (AMD EPYC).", "relaxation of the lowest candidates by B3LYP-D4 in C-PCM water, in PySCF, 5 runs (29 atoms): 52 to 537 s each on 8 vCPUs (AMD EPYC, Intel Xeon).", "vibrations by B3LYP-D4 in C-PCM water, in PySCF, 8 runs (20 to 29 atoms): 299 to 1,374 s each on 16 vCPUs (AMD EPYC, Intel Xeon).", "def2-TZVPD single points in PySCF, in four functionals in SMD water, and in ωB97M-V also in C-PCM and a vacuum, 14 runs (2 to 29 atoms): 11 to 1,414 s each on 4 vCPUs (AMD EPYC, Intel Xeon).", "search by a learned potential (OrbMol-v2) plus a model of solvation, 4 runs (2 to 9 atoms): 10 to 208 s each on 4 vCPUs (AMD EPYC).", "relaxation of the lowest candidates by B3LYP-D4 in C-PCM water, in PySCF, 5 runs (2 to 20 atoms): 12 to 271 s each on 4 vCPUs (AMD EPYC, Intel Xeon).", "vibrations by B3LYP-D4 in C-PCM water, in PySCF, 4 runs (2 to 9 atoms): 7 to 67 s each on 4 vCPUs (AMD EPYC).", "search by a learned potential (OrbMol-v2) plus a model of solvation (20 atoms): 680 s on 16 vCPUs (Intel Xeon)."]}